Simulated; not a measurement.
{"formula": "CaTaSbO6", "space_group": "P-31c", "property": "electric field gradients and quadrupole couplings", "method": {"name": "r²SCAN", "program": "dft", "known_error": "In our tests on 74 crystals, 83 quadrupole couplings of various elements lay typically 10% from the measured ones, and within 25% four times in five, though small ones can be far off."}, "notes": ["The gradients are for atoms at rest. Vzz is the tensor's principal value of largest size. A coupling is the size of eQVzz/h, for the isotope's tabulated quadrupole moment Q (Stone, IAEA, INDC(NDS)-0833, 2021).", "Spin–orbit coupling is left out, which can move the gradients at and beside Ta and Sb. In our tests it moved some heavy elements' by next to nothing, and Bi's in Bi₂Se₃ by over half.", "The remaining notes are on the crystal's structure and ground state.", "In a wide-gap oxide of Ti, V, Nb, Ta, Mo or W, the gap in r²SCAN is typically 0 to 15% below the measured edge of absorption, by our tests."], "values": {"sites": {"Ca": {"Vzz_1e21_V_per_m2": -0.08, "asymmetry": 0.0, "isotope": "43Ca", "quadrupole_coupling_size_MHz": 0.079, "highest_NQR_line_MHz": 0.017}, "Ta": {"Vzz_1e21_V_per_m2": 15.3, "asymmetry": 0.0, "isotope": "181Ta", "quadrupole_coupling_size_MHz": 1169, "highest_NQR_line_MHz": 251}, "Sb": {"Vzz_1e21_V_per_m2": 2.2, "asymmetry": 0.0, "Vzz_axis": "along c", "isotope": "121Sb", "quadrupole_coupling_size_MHz": 28.9, "highest_NQR_line_MHz": 8.66}, "O": {"Vzz_1e21_V_per_m2": 6.33, "asymmetry": 0.38, "isotope": "17O", "quadrupole_coupling_size_MHz": 3.92, "highest_NQR_line_MHz": 1.14}}}, "structure": {"cell": {"a": 5.287, "c": 9.955}, "sites": [["Ca", "2b", 0, 0, 0], ["Ta", "2c", "1/3", "2/3", 0.25], ["Sb", "2d", "2/3", "1/3", 0.25], ["O", "12i", -0.001, 0.3705, 0.1413]], "relaxed_in": "r²SCAN", "starting_structure": "a calculated one from the Alexandria database"}, "ground_state": {"method": "r²SCAN", "program": "dft", "energy_above_hull_meV_per_atom": 63, "magnetic_order": "none"}, "notes_on_the_results": {"notes": ["By Löwdin's projections, Sb's p orbital along the axis of Vzz holds 0.57 electrons, and the two across it 0.59 each on average. These counts move charge from anions to cations, so they compare only between sites with like neighbours, and to about 0.03 electron. In our tests an imbalance of under 0.2 electron followed the gradient poorly."]}, "run_times": {"this_property": ["r²SCAN single point with electric field gradients (18 atoms, 196 k-points): 12 s on 4 vCPUs (AMD EPYC).", "r²SCAN single point (18 atoms, 196 k-points): 22 s on 4 vCPUs (AMD EPYC).", "Together these used 2.3 vCPU-minutes."]}}